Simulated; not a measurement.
{"formula": "MgHg2CdS4", "space_group": "I-42m", "property": "Bader charges", "method": {"name": "r²SCAN+rVV10, with Bader's analysis of the density", "program": "our DFT code", "known_error": "In our tests on over 100 crystals, our DFT code's and VASP's mean charges of an element differed by 0.01 e in the median, and by about 0.3 e at most, in perchlorates, where our DFT code's match a calculation with all the electrons."}, "notes": ["A Bader charge is not an oxidation state: in a salt it's usually smaller, and in an alloy it also counts how the atoms share the space.", "Our own script averages the atoms' charges, and gives any maximum of the density on a bond between two like atoms of a non-metal or metalloid to those atoms.", "The values leave out spin–orbit coupling.", "The remaining notes are on the crystal's structure and ground state.", "Without spin–orbit coupling, a narrow gap in r²SCAN+rVV10 of a compound of Sb, Te, Hg or Tl can be too wide as well as too narrow."], "values": {"mean_charges_e": {"Mg": 1.67, "Hg": 0.59, "Cd": 0.94, "S": -0.95}, "mean_basin_volumes_Å3": {"Mg": 6.4, "Hg": 25.0, "Cd": 20.4, "S": 30.0}}, "structure": {"cell": {"a": 5.838, "c": 11.557}, "sites": [["Mg", "2a", 0, 0, 0], ["Hg", "4d", 0, 0.5, 0.25], ["Cd", "2b", 0, 0, 0.5], ["S", "8i", 0.2431, 0.2431, 0.12]], "relaxed_in": "r²SCAN+rVV10", "starting_structure": "a calculated one from the Alexandria database"}, "ground_state": {"method": "r²SCAN+rVV10", "program": "our DFT code", "energy_above_hull_meV_per_atom": 42, "magnetic_order": "none"}, "run_times": {"this_property": ["Our DFT code, r²SCAN+rVV10 single point with Bader charges (8 atoms, 200 k-points): 15 s on 4 vCPUs (AMD EPYC)."]}}